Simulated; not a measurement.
{"formula": "ScMg2Pd5", "space_group": "I4/mmm", "property": "barrier to an atom's migration", "of": {"atom": "Pd", "mechanism": "vacancy", "path": "the easiest that leads in all three directions"}, "method": {"name": "r²SCAN in a supercell, on paths from nudged elastic bands in the learned potential PET-MAD", "program": "The DFT code, with UPET 0.3.1 and ASE 3.30 for the paths", "known_error": ""}, "notes": ["The barrier is the least energy, above the lowest form of one isolated vacancy, at which the hops that were found join into one network in three directions. The energy to make the vacancy, its binding to other defects, and zero-point motion are left out.", "The supercell has 72 atoms and repeats every 11.4 Å, with the crystal's lattice held. The vacancy is neutral, since the crystal is a metal.", "The potential's own figures, the neighbours at the saddle and the size corrections come from structures that the learned potential PET-MAD relaxed and DFT didn't. The potential was trained on r²SCAN.", "Each energy has its own size correction, for the strain between the defect and its periodic copies, which the potential finds in a cell of 288 atoms.", "An element's sites are numbered in the order in which the structure lists them.", "The search follows a limited number of forms and hops, and can miss a lower path.", "Fixed settings of the search for hops, unless a run says otherwise: BFGS relaxes the defect's forms to 0.015 eV/Å or for 150 steps, whichever comes first. Each hop is first relaxed halfway along, in up to 5 of the roomiest ways past the atoms in between. Only hops that may bear on a barrier, and a few more, get a band, by one of those ways. Another way gets one only if its middle lies below that band's top, so a lower way can be missed. A band starts with 5 to 9 images between its ends, and has springs of 1 eV/Å² and the improved tangent. FIRE moves it to 0.3 eV/Å or for 25 steps, and then, with its top image climbing and looser limits for the others, to 0.04 eV/Å or for 80 steps. A band that passes a resting place is split there. A top image that hasn't settled is then moved on its own, by BFGS. A hop is given up if its ends relax to other places, if over 0.12 eV/Å is left on its top image, or if an atom jumps over 2.2 Å between images. In a larger cell BFGS relaxes each form and saddle to 0.01 eV/Å or for 110 steps, with a saddle kept from moving along its unstable mode, or along its band if none is found. It counts as lost there if its fastest atom's distance to one of its 4 nearest neighbours changes by over 0.3 Å. Any band still running 120 minutes into the search is stopped, and so is any relaxation at 180 minutes.", "Fixed settings of the denser bands in PET-MAD: up to 12 hops that still have no saddle, and may decide the easiest path or the barrier that was asked for, get such bands from two starts, and keep the lower. Those have 7 to 35 images between their ends, whatever number the run has set, and springs of 5 eV/Å². FIRE moves them whole for up to 250 steps, and only then do their top images climb, by BFGS. They are given up 220 minutes into the search, and in this potential the search's other two limits on time are 180 minutes longer than usual.", "Fixed settings of DFT's correction of a hop: it takes up to 10 quasi-Newton steps, which start from the potential's force constants and move no atom over 0.2 Å. They end once the next is predicted to change the energy by under 0.02 eV, or 0.06 after the last that is allowed, and that change is added. A saddle whose first forces reach 0.15 eV/Å (rms) is also tested by a step off it, if any step is left."], "caution": "Some of these results are doubtful; see the notes after them.", "structure": {"cell": {"a": 4.14, "c": 14.631}, "sites": [["Sc", "2a", 0, 0, 0], ["Mg", "4e", 0, 0, 0.2514], ["Pd", "2b", 0, 0, 0.5], ["Pd", "8g", 0, 0.5, 0.1305]], "relaxed_in": "r²SCAN", "starting_structure": "a calculated one from the Alexandria database"}, "values": {"barrier_in_all_three_directions_eV": 3.23, "hops_calculated_in_DFT": [{"between": "Pd2 and Pd2", "length_Å": 3.5, "direction": "along c", "saddle_above_the_lowest_form_eV": 3.23}], "energy_above_the_lowest_form_eV": {"Pd2": 0.0, "Pd1": 0.01}, "neighbours_of_the_moving_atom": {"at_the_limiting_saddle": "4 Mg at 2.37 Å and 8 Pd at 3.40 Å", "nearest_other_atom_there": "Sc at 4.05 Å", "nearest_Mg_there_had_they_not_moved": "2.07 Å", "nearest_Mg_when_it_is_on_its_lattice_site": "4 at 2.71 Å"}, "size_correction_in_the_barrier_eV": 0.03, "by_the_learned_potential_alone": {"barrier_in_all_three_directions_eV": 3.22, "energies_along_the_limiting_hop_without_size_correction_eV": [0.0, 0.38, 1.51, 2.66, 3.19, 2.73, 1.57, 0.44, 0.02], "limiting_hop_bows_by_Å": 0.0}}, "ground_state": {"method": "r²SCAN", "program": "dft", "energy_above_hull_meV_per_atom": 33, "magnetic_order": "none"}, "notes_on_the_results": {"notes": ["As the potential relaxes it, without DFT, the vacancy is lowest at Pd2. It is 0.06 eV higher at Pd1.", "For the lowest vacancy, the limiting saddle and the other form, DFT's energy is that of a structure which the potential relaxed and DFT didn't, since DFT's forces on it were already small. The path also needs 1 other kind of hop, with a lower saddle, which this calculation left to the potential. Only hops between Pd's own sites were tried, though in an alloy a path through another element's may be lower.", "On the potential's vacancy and saddle, r²SCAN found forces of 0.03 eV/Å (rms), for which the change from relaxing, under 0.02 eV, was only estimated.", "Of 8 candidate hops, the potential has a finished band for 7. The search dropped 1 of the 8 beforehand, for lying over about 5 eV halfway or for sliding to another resting place. With no correction for the cell's size, it has the limiting hop's top at 3.19 eV. The lowest hops that this calculation left to the potential are one from Pd2 to Pd1, of 2.82 Å in the ac plane, with its top at 0.88 eV; one from Pd2 to Pd2, of 2.93 Å along ⟨110⟩, at 1.39 eV; one from Pd2 to Pd2, of 3.82 Å along c, at 3.06 eV.", "The easiest path, which crosses the crystal in the ab plane, takes 0.86 eV, by a calculation that rests partly on structures which only the potential relaxed.", "The potential's own barrier is rough, as any over 3 eV is, since a potential learns few cells that are so squeezed.", "In the supercell the potential has 0.88 eV for the saddle that limits its own easiest path, and on the same structures, with no atom moved, a second potential, PET-OMat, has 0.89 eV."]}, "run_times": {"this_property": ["The learned potential PET-MAD, relaxations and nudged elastic bands for a vacancy's hops, then single points of the smaller cell in PET-OMat (71 atoms, at least 7 paths, minima and saddles relaxed again with 287 atoms): 12 min on 16 vCPUs (AMD EPYC).", "The learned potential PET-MAD, finite-difference Hessian to precondition DFT's steps, 3 runs (71 atoms): 50 to 54 s each on 4 vCPUs (Intel Xeon), summing to 2.6 min.", "r²SCAN single point, 3 runs (71 atoms, 75 k-points): 62 s to 1.8 min each on 16 vCPUs, summing to 4.4 min.", "Together these used 4.4 vCPU-hours."]}}